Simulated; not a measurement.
{"material": "amorphous Mg₀.₅Si₀.₅O₁.₂₉N₀.₁₄ on GaN", "family": "amorphous insulators on GaN and silicon carbide", "design": {"channel": "GaN", "host": "Mg", "guest": "Si", "share": 0.5, "nitrogen": 0.1}, "what": "band alignment of amorphous Mg₀.₅Si₀.₅O₁.₂₉N₀.₁₄ on GaN(0001)", "method": "The line-up is the mean of 10 stacks in r²SCAN, and the insulator's edges are the median of 6 vibrating cells in dielectric-dependent PBE0. All were quenched with the learned potential PET-MAD. The channel's edges are HSE06's, with spin–orbit coupling. The code is our DFT code, but for the channel's lattice and spin–orbit shift and the permittivity, which are VASP's. The interfaces are abrupt, with no interlayer. A stack has a gap if r²SCAN gives it over 0.3 eV at its one k-point. The others are averaged in, and the barriers are unsound if they are the majority. The optical permittivity is from r²SCAN in VASP.", "check_against_measurements": {"summary": "Barriers for holes were compared with 18 photoemission values from three groups, mostly of simple oxides on GaN. A change of insulator within one group's values was 0.63 eV off, against 1.03 eV for predicting no change, but among the metal oxides alone it was hardly better than predicting no change. Barriers for electrons failed the same check (1.6 eV off, no better than no change), and oxynitrides, the interface's own dipole and the other properties are unchecked.", "properties": {"barrier for holes": {"bar": "missed, with an error in a change of 0.63 eV, where 0.5 was allowed and predicting no change gives 1.03", "least_change_taken_as_resolved": "0.65 eV"}}, "failed": {"barrier for electrons": "an error in a change of 1.63 eV, against a bar of 0.50 and 1.60 for predicting no change"}}, "known_limit": "Against 12 measured cases on GaN and SiC, ten of this method's conduction edges were within about 0.8 eV, as often high as low. MgO's was about 3 eV too low, and that of an oxide of Al and Ti 1.5 eV too high. So a change in the barrier for electrons between insulators was no better than predicting none.", "caveats": ["By our own rule, a cell is partly crystallised if its cations' strongest Bragg peak is over half a perfect crystal's. Glassy ones have 0.15 to 0.4 of it, and some lie between.", "The hybrid's gaps of these glasses can miss those of real films by about 2 eV either way. Silica's is 9.9 eV against a measured 8.9 (Afanas'ev and Stesmans, 2000), and MgO's barriers on GaN are 2.3 eV for holes and 0.1 for electrons, against a measured 1.2 and 2.8 (Supardan and colleagues, 2019)."], "why_null": "On GaN, this method put the conduction edge about 3 eV too low for MgO, and 1.5 eV too high for an oxide of Al and Ti, so it gives no barrier for electrons for insulators like those.", "against_photoemission": "This very pair wasn't compared. In the check's MgO on GaN, the insulator's conduction edge over the channel's valence edge is 2.91 eV below one group's measured value, and the barrier for holes is 1.12 eV above one group's measured value. In the check's SiO₂ on GaN, the barrier for holes is within 0.1 eV of the median of 2 series of measurements (whose values span 1.2 eV). Nitrogen moves the valence edge, and this design may miss by another amount.", "percent_of_stacks_with_a_gap": 100.0, "channel_gap_ev": 3.154, "values": {"electron_barrier_ev": null, "hole_barrier_ev": 0.806, "insulator_gap_ev": 6.702, "density_g_cm3": 2.527, "optical_permittivity": 2.503}, "standard_errors_of_sampling": {"electron_barrier_ev": null, "hole_barrier_ev": 0.132, "insulator_gap_ev": 0.085, "density_g_cm3": 0.034, "optical_permittivity": 0.027}, "partly_crystallised_but_counted_with_the_rest": {"stacks": "0 of 10", "cells_of_the_glass": "0 of 6"}, "definitions": "The barrier for holes is the channel's valence edge less the insulator's, and that for electrons is the insulator's conduction edge less the channel's. By our own rule, the glass's valence edge passes over one filled level for every 20 anions, which in oxides usually puts it 0.2 to 0.7 eV under the highest, and with nitrogen can put it further. Its conduction edge passes over up to as many empty levels that are spread over fewer than ten atoms.", "run_times": ["r²SCAN and HSE06 on the channel's crystal in our DFT code (4 atoms): 11 s on 16 vCPUs (Intel Xeon).", "melt, quench and vibrations of the glass with PET-MAD, 6 runs (126 atoms): 2,773 to 2,915 s each on 4 vCPUs (AMD EPYC).", "r²SCAN relaxation of the glass in our DFT code, 6 runs (126 atoms): 111 to 414 s each on 16 vCPUs (AMD EPYC).", "levels of the glass in our DFT code, once with HSE06 and twice with dielectric-dependent PBE0, 6 runs (126 atoms): 285 to 457 s each on 16 vCPUs (AMD EPYC).", "melt and quench of the insulator on the channel with PET-MAD, 10 runs (308 atoms): 1,350 to 2,013 s each on 16 vCPUs (AMD EPYC).", "r²SCAN relaxation of the stack in our DFT code, 10 runs (398 atoms): 383 to 1,468 s each on 16 vCPUs (Intel Xeon)."]}